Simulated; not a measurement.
{"formula": "C4H6ClLiO6", "space_group": "P-1", "property": "quasiparticle band gap", "method": {"name": "G₀W₀ from r²SCAN, without phonons or spin–orbit coupling", "program": "dft", "known_error": "In our tests on 11 crystals to which it gave over 7 eV, G₀W₀ from r²SCAN missed the measured band gap by 0.45 eV on average and by up to 0.9, and was too wide in all five oxides and too narrow in three of four fluorides."}, "notes": ["Excitons absorb light below this gap: by some tens of meV in a covalent semiconductor, by up to several tenths of an eV in an oxide, and by 1 to 4 eV where molecular ions or separate groups, such as NO₂⁻ or VO₄³⁻, hold them.", "The DFT code gives the quasiparticle levels, and our own scripts extrapolate them in plane waves and k-points and interpolate them onto a denser mesh of k-points.", "Coordinates of k are in the reciprocal axes of the conventional cell."], "caution": "Some of these results are doubtful; see the notes after them.", "values": {"band_gap_eV": 9.44, "gap_type": "indirect, but nearly direct", "valence_top_at": "zone-boundary point k = (0, 0.5, 0)", "conduction_bottom_at": "zone-boundary point k = (0.5, 0.5, 0.5)", "least_direct_gap_eV": 9.45, "least_direct_gap_at": "zone-boundary point k = (0.5, 0.5, 0.5)", "numerical_error_eV": 0.09, "quasiparticle_weight_at_valence_top": 0.82, "quasiparticle_weight_at_conduction_bottom": 0.84, "gap_between_the_same_states_in_r²SCAN_eV": 5.72, "gap_between_the_same_states_with_bare_exchange_eV": 16.5}, "structure": {"cell": {"a": 4.95, "b": 7.868, "c": 9.58, "alpha": 88.69, "beta": 81.65, "gamma": 73.31}, "sites": [["Li", "2i", 0.0702, 0.1236, 0.4063], ["H", "2i", -0.0015, 0.2229, 0.0316], ["H", "2i", 0.0212, 0.4683, 0.8745], ["H", "2i", 0.1891, 0.3955, 0.6252], ["H", "2i", 0.3311, 0.0861, 0.9445], ["H", "2i", 0.3895, 0.3788, 0.8855], ["H", "2i", 0.4621, 0.209, 0.6644], ["C", "2i", 0.0572, 0.171, 0.706], ["C", "2i", 0.1394, 0.1927, 0.9319], ["C", "2i", 0.2039, 0.3504, 0.8544], ["C", "2i", 0.2441, 0.2903, 0.7007], ["O", "2i", 0.0108, 0.8781, 0.1643], ["O", "2i", 0.0303, 0.8844, 0.3926], ["O", "2i", 0.1848, 0.7171, 0.7022], ["O", "2i", 0.3371, 0.4606, 0.3497], ["O", "2i", 0.4485, 0.1468, 0.3584], ["O", "2i", 0.4919, 0.2879, 0.1383], ["Cl", "2i", 0.4806, 0.7026, 0.7151]], "relaxed_in": "r²SCAN+rVV10", "starting_structure": "a measured one from the Crystallography Open Database"}, "ground_state": {"method": "r²SCAN+rVV10", "program": "dft", "energy_above_hull_meV_per_atom": 595, "band_gap_eV": 5.7, "magnetic_order": "none"}, "notes_on_the_results": {"notes": ["G₀W₀ starts from r²SCAN without rVV10, whose gap on this structure is 5.72 eV.", "Other k-points, in another valley or along a flat band, lie so near an edge in energy that whether the gap is direct is too close to tell. Taken at face value, the valence band is about as high at the zone-boundary point k = (0.5, 0, 0.5) as at the zone-boundary point k = (0, 0.5, 0), and the conduction band is about as high at the zone-boundary point k = (0.5, 0.5, 0) as at the zone-boundary point k = (0.5, 0.5, 0.5).", "In r²SCAN+rVV10 the valence-band top is at the zone-boundary point k = (0.5, 0.5, 0.5), where G₀W₀'s band is too near its own top to tell which is higher.", "On 16 k-points, with the screening and the empty bands cut off at 100 eV, G₀W₀'s gap is an unconverged 9.10 eV. Extrapolating the mesh, from 8 and 16 points, changes that by 0.00 eV. Extrapolating the basis, by runs with harder PAW files and cutoffs of up to 260 eV on a coarser mesh, and by a remainder that is fitted to higher cutoffs in small cells, changes it by +0.34 eV. The numerical error is about ±0.09 eV, mostly from the basis.", "Leaving out phonons usually makes so wide a gap wider than the real one, but G₀W₀ itself can fall short here, and the two errors then partly cancel: against measured gaps with the phonons' narrowing removed, G₀W₀ from r²SCAN was 0.3 eV too narrow in MgO and 0.9 in LiF."]}, "run_times": {"this_property": ["G₀W₀@r²SCAN quasiparticle energies with their ground state, 4 runs (36 atoms): from 50 s (2 k-points, 871 bands, 100 eV screening cutoff) to 2.5 min (2 k-points, 1,770 bands, 165 eV screening cutoff) on 4 vCPUs (Intel Xeon), summing to 6.8 min.", "G₀W₀@r²SCAN quasiparticle energies with their ground state, 2 runs (36 atoms): 15 s (16 k-points, 871 bands, 100 eV screening cutoff) and 89 s (2 k-points, 3,434 bands, 260 eV screening cutoff) on 16 vCPUs.", "r²SCAN+rVV10 single point with band energies (36 atoms, 30 k-points, bands at 8 k-points): 10 s on 16 vCPUs (Intel Xeon).", "Together these used 58 vCPU-minutes."]}}